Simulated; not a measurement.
{"formula": "SrY2S4", "space_group": "Pnma", "property": "point defect", "of": {"defect": "interstitial H"}, "method": {"name": "HSE06 supercell at one k-point, with the atoms held where r²SCAN left them after a search in PBEsol, and corrected for its size", "program": "VASP 6.6.1, with our DFT code for the band gap and the permittivities, and pydefect 0.10.1 for the correction", "known_error": "Hydrogen's levels were 0.09 eV from measured ones on average in eight semiconductors."}, "notes": ["Charges from +1 to −1 were calculated, in a supercell of 84 atoms whose images lie 12.0 Å apart. There, at one mean-value k-point, away from Γ, VASP relaxed eleven defect structures with PBEsol, and then, with r²SCAN, the best at each charge that the defect held. A relaxation stops, often at its first step in the second functional, once it is predicted to gain under 4 meV more in the first or 8 meV in the second, and that gain is counted. One that runs out of steps may have up to 50 meV left. The size correction (after Kumagai and Oba) uses a static permittivity of 14.5 to 17.0 by axis.", "Only its likeliest places were calculated, so a lower one may have been missed. Only the nearest neighbours are listed, so longer bonds may be left out.", "The remaining notes are on the crystal's structure and ground state.", "The gap in r²SCAN is typically 20 to 30% too narrow, by our tests."], "caution": "Some of these results are doubtful; see the notes after them.", "structure": {"cell": {"a": 12.039, "b": 3.992, "c": 14.347}, "sites": [["Sr", "4c", 0.2419, 0.25, 0.162], ["Y", "4c", 0.0666, 0.25, 0.3894], ["Y", "4c", 0.0817, 0.25, 0.8994], ["S", "4c", 0.0866, 0.25, 0.578], ["S", "4c", 0.2933, 0.25, 0.8257], ["S", "4c", 0.3707, 0.25, 0.5275], ["S", "4c", 0.4763, 0.25, 0.2842]], "relaxed_in": "r²SCAN", "starting_structure": "a calculated one from the Materials Project"}, "values": {"host_band_gap_eV": 2.76, "stable_charges": [1, -1], "transition_levels": [{"charges": "+1/-1", "above_valence_band_eV": 1.91, "below_conduction_band_eV": 0.85}]}, "ground_state": {"method": "r²SCAN", "program": "our DFT code", "energy_above_hull_meV_per_atom": 0, "magnetic_order": "none"}, "notes_on_the_results": {"notes": ["VASP then ran HSE06 on four of the defect's structures and on the perfect cell, with the atoms held. Those are the states that were stable in r²SCAN or might become so, and the hybrid hasn't tested any other charge. The valence-band top is the perfect cell's highest level, moved by r²SCAN's step from its k-point to the true top, and the gap of 2.8 eV is HSE06's by our DFT code.", "As the Fermi level rises through the gap, the defect's charge goes from +1 to −1. (+1/−1) lies 1.91 eV above the valence-band top and 0.85 eV below the conduction-band bottom. It takes more than one electron at once (negative U), and there the charge 0 lies 0.82 eV higher by a hydrogen-like estimate.", "Counting from the valence-band top, the study from r²SCAN's energies, in the same gap, has (+1/−1) at 1.87 eV.", "At a charge of +1, it has 1 S at 1.34 Å. At a charge of −1, it has 2 Y at 2.17 Å and 1 S at 2.60 Å.", "HSE06 often makes so wide a gap too narrow, by a few tenths of an eV or, in the widest, by over 2 eV, so levels may lie further from one edge or both than is given, and one just inside the true gap may be missed."]}, "run_times": {"this_property": ["Our DFT code, r²SCAN single point (28 atoms, 12 k-points): 19 s on 4 vCPUs (AMD EPYC).", "Our DFT code, HSE06 single point (28 atoms, 12 k-points): 1.8 min on 32 vCPUs (AMD EPYC).", "Our DFT code, r²SCAN single point with band energies (28 atoms, 32 k-points, bands at 4 k-points): 11 s on 16 vCPUs (AMD EPYC).", "Our DFT code, r²SCAN DFPT Γ-point phonons, permittivity and Born charges with their ground state (28 atoms, 24 k-points, further k-points of its own for the field's response): 2.8 min on 16 vCPUs (AMD EPYC).", "pydefect, finite-size charge corrections, 16 runs: 2 to 4 s each on 4 vCPUs, summing to 44 s.", "Its runs, timed or not, include those on the perfect crystal, and the semilocal search for the defect's structures."]}}